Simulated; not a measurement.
{"formula": "Ba(OH)I", "space_group": "Pnma", "property": "point defect", "of": {"defect": "I vacancy"}, "method": {"name": "DD-RSH-CAM supercell at one k-point, with the atoms held where r²SCAN+rVV10 left them after a search in PBEsol, and corrected for its size", "program": "VASP 6.6.1, with our DFT code for the band gap and the permittivities, and pydefect 0.10.1 for the correction", "known_error": "Seven anion vacancies' levels were 0.2 eV from measured ones on average."}, "notes": ["Charges from +1 to −3 were calculated, in a supercell of 64 atoms whose images lie 12.0 Å apart. There, at one mean-value k-point, away from Γ, VASP relaxed ten defect structures with PBEsol, and then, with r²SCAN+rVV10, the best at each charge that the defect held. A relaxation stops, often at its first step in the second functional, once it is predicted to gain under 4 meV more in the first or 8 meV in the second, and that gain is counted. One that runs out of steps may have up to 50 meV left. The size correction (after Kumagai and Oba) uses a static permittivity of 7.2 to 9.9 by axis.", "VASP then ran DD-RSH-CAM on four of the defect's structures and on the perfect cell, with the atoms held. Those are the states that were stable in r²SCAN or might become so, and the hybrid hasn't tested any other charge. The valence-band top is the perfect cell's highest level, moved by r²SCAN's step from its k-point to the true top, and the gap of 6.6 eV is DD-RSH-CAM's by our DFT code. These values leave out spin–orbit coupling, which narrows the ground state's gap by 0.28 eV. DD-RSH-CAM's share of exact exchange falls from 100% at short range to 29% at long range, which is the inverse of the crystal's electronic permittivity, and is half way between at 0.4 Å.", "In our tests on nine oxides of Zn, Cd or main-group metals, DD-RSH-CAM's gap was always wider than the measured one, by 0.7 eV on average. So this gap may be too wide, and levels may lie nearer one edge or both than is given.", "The remaining notes are on the crystal's structure and ground state.", "The gap in r²SCAN+rVV10 is typically 20 to 30% too narrow, by our tests.", "With spin–orbit coupling a gap in r²SCAN+rVV10 is usually too narrow, so it needn't be nearer the real one than the gap without."], "structure": {"cell": {"a": 7.981, "b": 4.481, "c": 11.002}, "sites": [["Ba", "4c", 0.1884, 0.25, 0.0813], ["O", "4c", 0.3676, 0.25, 0.4646], ["H", "4c", 0.285, 0.25, 0.4005], ["I", "4c", 0.4695, 0.25, 0.8195]], "relaxed_in": "r²SCAN+rVV10", "starting_structure": "a calculated one from the Materials Project"}, "values": {"host_band_gap_eV": 6.61, "stable_charges": [1, 0, -1], "transition_levels": [{"charges": "+1/0", "above_valence_band_eV": 4.86, "below_conduction_band_eV": 1.75}, {"charges": "0/-1", "above_valence_band_eV": 5.74, "below_conduction_band_eV": 0.87}]}, "ground_state": {"method": "r²SCAN+rVV10", "program": "our DFT code", "energy_above_hull_meV_per_atom": 0, "magnetic_order": "none"}, "notes_on_the_results": {"notes": ["As the Fermi level rises through the gap, the defect's charge goes from +1 to 0, then −1. (+1/0) lies 4.86 eV above the valence-band top and 1.75 eV below the conduction-band bottom. (0/−1) lies 5.74 eV above the valence-band top and 0.87 eV below the conduction-band bottom.", "Counting from the valence-band top, the study from r²SCAN+rVV10's energies, in HSE06's gap of 5.3 eV, has (+1/0) at 3.84 eV; (0/−1) at 4.80 eV. That puts (+1/0) 1.43 eV and (0/−1) 0.48 eV below HSE06's conduction-band bottom.", "At a charge of +1, its 4 nearest H (at first 3.15 to 3.84 Å away) move about 0.05 Å outwards, and its 5 nearest Ba (at first 3.65 to 3.70 Å away) move about 0.15 Å outwards. At a charge of 0, with one unpaired electron and 55% of the atoms' spin on five Ba, its 4 nearest H (at first 3.15 to 3.84 Å away) move by under 0.05 Å on average, and its 5 nearest Ba (at first 3.65 to 3.70 Å away) move about 0.05 Å inwards. At a charge of −1, its 4 nearest H (at first 3.15 to 3.84 Å away) move about 0.1 Å inwards, and its 5 nearest Ba (at first 3.65 to 3.70 Å away) move about 0.15 Å inwards."]}, "run_times": {"this_property": ["Our DFT code, r²SCAN DFPT permittivity and Born charges with their ground state (16 atoms, 30 k-points, further k-points of its own for the field's response): 22 s on 16 vCPUs (AMD EPYC).", "Our DFT code, RPA@r²SCAN dielectric matrix at one q-point with its ground state (16 atoms, 2 k-points, 1,641 empty bands, 150 eV screening cutoff): 38 s on 16 vCPUs (AMD EPYC).", "Our DFT code, DD-RSH-CAM single point (16 atoms, 20 k-points): 2.3 min on 16 vCPUs (Intel Xeon).", "Our DFT code, DD-RSH-CAM's screened stand-in single point with band energies (16 atoms, 20 k-points, bands at 3 k-points): 1.9 min on 16 vCPUs (AMD EPYC).", "Our DFT code, r²SCAN single point, 2 runs (16 atoms): 10 s (30 k-points) and 23 s (108 k-points) on 4 vCPUs (AMD EPYC).", "Our DFT code, r²SCAN single point with band energies (16 atoms, 30 k-points, bands at 66 k-points): 23 s on 16 vCPUs (Intel Xeon).", "Our DFT code, r²SCAN single point with band energies, 2 runs (16 atoms, 30 k-points): 13 s (bands at 6 k-points) and 14 s (bands at 9 k-points) on 4 vCPUs (AMD EPYC).", "Our DFT code, HSE06 single point with band energies (16 atoms, 20 k-points, bands at 2 k-points): 66 s on 16 vCPUs (AMD EPYC).", "Our DFT code, r²SCAN single point with band energies (16 atoms, 72 k-points, bands at 4 k-points): 18 s on 4 vCPUs (Intel Xeon).", "Our DFT code, r²SCAN DFPT Γ-point phonons, permittivity and Born charges with their ground state (16 atoms, 30 k-points, further k-points of its own for the field's response): 44 s on 16 vCPUs (AMD EPYC).", "pydefect, finite-size charge corrections, 13 runs: 2 to 4 s each on 4 vCPUs (AMD EPYC), summing to 39 s.", "Its runs, timed or not, include those on the perfect crystal, and the semilocal search for the defect's structures."]}}